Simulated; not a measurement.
{"formula": "AgGa2O2(PO4)", "space_group": "C2/c", "property": "refractive index and optical absorption", "method": {"name": "r²SCAN by independent particles, moved to HSE06's gap, without excitons, local fields, phonons or spin–orbit coupling", "program": "dft", "known_error": "In our tests on 54 crystals with direct gaps over 1.2 eV, it missed the refractive index measured below the gap by 3% on average, while Abbe numbers were about a quarter too high, and absorption near the edge was often only half the measured."}, "notes": ["The onsets share the error of HSE06's gap. In our tests on 80 compounds of Cu or Ag, HSE06 missed the measured gap by 0.35 eV on average, and was usually too narrow.", "The remaining notes are on the crystal's structure and ground state.", "r²SCAN puts Cu's and Ag's filled d levels too high, so such a compound's gap is typically 0.8 to 1.5 eV too narrow, and can close."], "structure": {"cell": {"a": 8.742, "b": 11.152, "c": 5.715, "beta": 114.52}, "sites": [["Ag", "4e", 0, 0.099, 0.25], ["Ga", "8f", 0.1313, 0.4197, 0.153], ["P", "4e", 0, 0.8052, 0.25], ["O", "8f", 0.0889, 0.2676, 0.9956], ["O", "8f", 0.1264, 0.1104, 0.7052], ["O", "8f", 0.1266, 0.4418, 0.4725]], "relaxed_in": "r²SCAN", "starting_structure": "a calculated one from the Alexandria database"}, "values": {"refractive_index_at_long_wavelengths": 1.73, "electronic_permittivity": 2.98, "refractive_index_at_589_nm": 1.75, "refractive_index_at_589_nm_by_polarisation": {"at 3° from a": 1.74, "along b": 1.74, "nearly perpendicular to the ab plane": 1.75}, "birefringence_at_long_wavelengths": 0.016, "birefringence_at_589_nm": 0.016, "abbe_number": 53, "onset_of_direct_absorption_at_1_per_μm_eV": 4.82, "onset_above_band_gap_eV": 0.88, "onset_of_direct_absorption_at_10_per_μm_eV": 6.31, "direct_absorption_at_589_nm_per_μm": 0, "efficiency_of_an_ideal_solar_cell_0.5_μm_thick_by_direct_absorption_percent": 0.0}, "ground_state": {"method": "r²SCAN", "program": "dft", "energy_above_hull_meV_per_atom": 75, "magnetic_order": "none"}, "notes_on_the_results": {"notes": ["Every transition is moved up by 1.37 eV, which makes the least direct gap 4.10 eV, as in HSE06. The band gap in HSE06 is 3.94 eV, and without phonons nothing is absorbed between the two.", "The transition across r²SCAN's least direct gap, at Γ, is weak: its Kane energy 2|p|²/m is 0.03 eV, as a mean over polarisations. That is summed over the 2 transitions within about 0.03 eV of the lowest. The first transition at that point whose mean Kane energy is 1 eV or more lies 1.49 eV higher.", "Direct absorption that is under 1 per μm, but can still matter in a thick piece, begins at the least direct gap of 4.10 eV.", "Some polarisation reaches 1 per μm at 4.79 eV, and at 5.27 eV all of them do, a spread of 0.48 eV. The first polarisation lies at 48° from a and the last along b, 90° apart.", "Up to 11 eV, the mean ε₂, smoothed by 0.1 eV, has a peak of 2.7 at 10.3 eV."]}, "run_times": {"this_property": ["HSE06 single point with band energies (20 atoms, 36 k-points, bands at 5 k-points): 23 s on 16 vCPUs (AMD EPYC).", "r²SCAN single point with independent-particle optics (20 atoms, 75 k-points, 143 bands, k·p interpolation between the k-points): 65 s on 4 vCPUs (AMD EPYC).", "r²SCAN single point with independent-particle optics (20 atoms, 75 k-points, 1 k-point for the optics, 31 empty bands): 24 s on 4 vCPUs (AMD EPYC).", "Together these used 12 vCPU-minutes."]}}